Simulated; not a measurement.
{"formula": "Hf3Zr13", "space_group": "Amm2", "property": "plasma frequency and Fermi velocity", "method": {"name": "r²SCAN", "program": "The DFT code and BoltzTraP2 26.3.1", "known_error": "In our tests on 28 metals, its plasma frequencies missed the measured ones by 13% in the median and were mostly too high, most of all in the magnets Fe and FeSn, at 1.7 and 2.6 times the measured."}, "notes": ["BoltzTraP2 interpolated the bands from 4767 irreducible k-points. The sums over the Fermi surface are at 300 K, without spin–orbit coupling. The plasma frequency is Drude's, unscreened. All electrons are taken to have one mean free path λ, which isn't calculated. Correlations that make electrons heavier are left out."], "values": {"plasma_frequency_eV": 3.75, "rms_fermi_velocity_1e5_m_per_s": 4.21, "resistivity_times_mean_free_path_1e-16_ohm_m2": 15.8, "lowest_plasma_frequency_eV": 3.61, "highest_plasma_frequency_eV": 3.88, "resistivity_times_mean_free_path_along_best_axis_1e-16_ohm_m2": 13.2, "resistivity_times_mean_free_path_along_worst_axis_1e-16_ohm_m2": 18.4}, "structure": {"cell": {"a": 6.473, "b": 10.264, "c": 11.216}, "sites": [["Hf", "2a", 0, 0, 0], ["Hf", "4c", 0.2487, 0, 0.2476], ["Zr", "2a", 0, 0, 0.4977], ["Zr", "2b", 0.5, 0, 0.4976], ["Zr", "2b", 0.5, 0, 0.9993], ["Zr", "4c", 0.2496, 0, 0.7497], ["Zr", "4d", 0, 0.2489, 0.3325], ["Zr", "4e", 0.5, 0.2476, 0.3309], ["Zr", "8f", 0.2491, 0.2486, 0.0821]], "relaxed_in": "r²SCAN", "starting_structure": "a calculated one from the Alexandria database"}, "ground_state": {"method": "r²SCAN", "program": "dft", "energy_above_hull_meV_per_atom": 29, "magnetic_order": "none"}, "notes_on_the_results": {"notes": ["The plasma frequency is 3.88 eV along b, 3.76 along a and 3.61 along c, with a root mean square of 3.75. On their own k-mesh, these sums have 0.71 states per eV and atom at the Fermi level.", "The resistivity times λ is 13.2 × 10⁻¹⁶ Ω m² along b, 16.7 along a and 18.4 along c, with a harmonic mean of 15.8."]}, "run_times": {"this_property": ["r²SCAN single point with band energies, 16 runs (16 atoms, 120 k-points): from 35 s (bands at 45 k-points) to 4.2 min (bands at 953 k-points) on 16 vCPUs, summing to 28 min.", "BoltzTraP2, band interpolation and Boltzmann transport, 5 runs (16 atoms): from 4 s (14 bands, 45 irreducible k-points) to 20 s (15 bands, 1,727 irreducible k-points) on 4 vCPUs (Intel Xeon), summing to 40 s.", "BoltzTraP2, band interpolation and Boltzmann transport (16 atoms, 15 bands, 4,767 irreducible k-points): 74 s on 32 vCPUs (Intel Xeon).", "Together these used 8.0 vCPU-hours."]}}